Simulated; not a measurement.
{"material": "amorphous In₄₁Sn₂₃Ga₁₉W₁₇ oxide", "nominal_atomic_percent": {"Ga": 6.62, "In": 14.29, "O": 65.16, "Sn": 8.01, "W": 5.92}, "how_its_cells_were_made": "The learned potential PET-MAD-S 1.6 cooled 6 melts of about 100 atoms (starting temperature 2900 to 4000 K) at 65 to 220 K/ps, with its pressure corrected to DFT's, to 45% of their starting temperature, and then to 300 K in a few ps. VASP, in r²SCAN+rVV10 without spin, then relaxed each glass's atoms and volume at 0 K. Springs kept the hot anions from pairing. So fast a quench leaves more disorder than a real glass has, and the composition may really crystallise or unmix.", "cells": 6, "density": {"method": "The volume that VASP's r²SCAN+rVV10 gave after the learned potential's quench.", "known_error": "It was 4% from the measured density (root mean square) in 45 oxide glasses and dense films.", "g_per_cm3": 6.61}, "thermal_conductivity": {"method": "Calculated by the harmonic theory of Allen and Feldman, in r²SCAN+rVV10 without spin, by our plane-wave PAW DFT code. That relaxed each cell's atoms again at its volume, to 0.003 eV/Å, and found its force constants by perturbation theory, at 500 eV and Γ. They were interpolated to 4×4×4 wavevectors, with the long-ranged forces of the Born charges. A mode's diffusivity sums its couplings to the others by the heat flux, and we gave that sum's delta function a Gaussian's standard deviation of 0.99 to 1.1 meV, which is four spacings of the lower half of the modes. The modes have Bose–Einstein statistics, and the structure is frozen at every temperature. Anharmonicity, the long free paths of sound waves, any electrons' heat and a film's interfaces are left out.", "known_error": "It usually reads low, and it failed its check on films. For about 55 bulk oxide glasses at room temperature, it gave a median 0.8 of the measured value, and 0.65 to 1.1 for eight in ten. About a quarter of those were measured as diffusivities, which we multiplied by our own heat capacities. For 19 oxide and nitride films the median was 0.8 too, but that range was 0.5 to 1.6, and it predicted the changes between one laboratory's films no better than assuming none. In–Zn and In–Ga–Zn oxides read 0.45 to 0.75, and no oxide of Hf or Zr could be checked. Other temperatures are nearly unchecked, and the cold values can be much lower still, as Si₃N₄'s was at 100 K.", "numerical_tests": "In tests on three to fourteen oxide cells each, other k-points, a higher cutoff or HSE06 moved the value at 300 K by under 2%. Twice the atoms moved Al₂O₃'s by 2%, and SiO₂'s by −1 ± 8%. VASP's force constants, with our own sum, agreed within 3% in two cells.", "at_300_k_w_per_m_k": 0.712, "its_standard_error_over_the_cells": 0.01, "by_cell_at_300_k_w_per_m_k": {"1": 0.677, "2": 0.747, "3": 0.679, "4": 0.689, "5": 0.759, "6": 0.718}, "thermal_diffusivity_at_300_k_mm2_per_s": 0.296, "by_temperature_w_per_m_k": {"100 K": 0.4, "150 K": 0.524, "200 K": 0.61, "250 K": 0.669, "300 K": 0.712, "400 K": 0.764, "500 K": 0.794, "600 K": 0.811}}, "minimum_thermal_conductivity": {"method": "Cahill and Pohl's formula, for comparison, with the speeds of sound from Voigt's averages of VASP's r²SCAN+rVV10 elastic constants. For those a learned potential proposed how the ions follow a strain.", "known_error": "For about 75 oxides and nitrides, the value at 300 K was a median 1.0 times the measured one, and 0.7 to 1.6 for eight in ten. Such cells' Young's moduli average about a fifth under the measured ones, so the speeds are probably a tenth low.", "longitudinal_and_transverse_speeds_km_per_s": [4.69, 2.42], "at_300_k_w_per_m_k": 0.87, "at_high_temperature_w_per_m_k": 0.96}, "thermodynamics": {"method": "Our harmonic sums over the same r²SCAN+rVV10 modes of our DFT code, at constant volume.", "known_error": "They weren't checked against measurements. They leave out anharmonicity, expansion, the glass transition and the configurational entropy.", "heat_capacity_j_per_g_k": {"100 K": 0.161, "150 K": 0.234, "200 K": 0.291, "250 K": 0.333, "300 K": 0.364, "400 K": 0.405, "500 K": 0.428, "600 K": 0.443}, "vibrational_entropy_at_300_k_j_per_k_and_mole_of_atoms": 20.9, "zero_point_energy_mev_per_atom": 67.8}, "vibrations": {"method": "Our sums over the same harmonic r²SCAN+rVV10 modes and Allen–Feldman diffusivities of our DFT code, with the cells pooled. A participation ratio is 1 where all atoms share a mode's energy equally.", "known_error": "They weren't checked against measurements. In four cells of various glasses, VASP's wavenumbers agreed within about 5 cm⁻¹ (root mean square). So small a cell describes the lowest band poorly, and overstates a localised mode's participation ratio.", "columns": ["per cent of the modes", "their mean diffusivity in mm²/s", "per cent of the conductivity at 300 K", "their mean participation ratio at Γ", "per cent of the infrared intensity at Γ, by the Born charges of every cell"], "by_wavenumber_per_cm": {"0 to 100": [11.0, 0.504, 24.5, 0.25, 1.4], "100 to 200": [19.8, 0.363, 30.9, 0.35, 6.1], "200 to 300": [17.0, 0.262, 17.8, 0.38, 13.7], "300 to 400": [12.2, 0.212, 9.3, 0.3, 13.5], "400 to 500": [11.7, 0.199, 7.2, 0.24, 17.3], "500 to 600": [9.4, 0.206, 5.1, 0.19, 17.2], "600 to 700": [8.6, 0.187, 3.4, 0.16, 12.4], "700 to 800": [5.5, 0.15, 1.4, 0.11, 9.5], "800 to 900": [2.9, 0.138, 0.5, 0.07, 7.0], "900 to 1000": [1.7, 0.02, 0.0, 0.03, 1.9], "1000 to 1100": [0.2, 0.013, 0.0, 0.02, 0.2]}}, "dielectric_response": {"method": "Perturbation theory in r²SCAN+rVV10 by our DFT code, on a shifted 2×2×2 mesh, with the ions' part from the harmonic modes at Γ. One soft mode can dominate that part in a cell, so these are medians over every cell.", "known_error": "These weren't themselves checked against measurements. In 356 oxide cells both constants were a median 2% above those of a method in VASP, whose static constant erred by about 25% against measured oxides. That one was 1.6 to 1.8 times too high for five of nine films with much La or Zr, and only 0.4 to 0.6 of the four highest measured constants, those of Nb₂O₅, SrTa₂O₆, LaLuO₃ and a bismuth borate.", "electronic_dielectric_constant": 4.19, "static_dielectric_constant": 15.5, "mean_born_charges_e": {"Ga": 3.08, "In": 3.43, "O": -2.08, "Sn": 4.15, "W": 5.57}}, "notes_on_the_results": {"remarks": ["1 of the 6 melts showed Bragg peaks at first, and ended amorphous only when cooled again, faster."]}, "run_times": ["r²SCAN+rVV10 relaxation, perturbation theory with a field and Allen–Feldman sums in our DFT code, 6 runs (98 to 103 atoms): 604 to 739 s each on 16 vCPUs (AMD EPYC)."]}